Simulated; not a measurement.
{"title": "Selective deposition: the packing of a layer of ethanedithiol [1,2-ethanedithiol] on amorphous Si₃N₄ with 4.3 NH₂ and 4.3 NH per nm²", "series": [{"series": "Selective deposition: a layer of ethanedithiol [1,2-ethanedithiol] on each surface", "what_changes": "the surface"}, {"series": "Selective deposition: a layer of each inhibitor on amorphous Si₃N₄ with 4.3 NH₂ and 4.3 NH per nm²", "what_changes": "the inhibitor"}], "layer": "a layer of C₂H₅S₂ from ethanedithiol, held by S–Si bonds, in place of some of the face's NH₂", "equation": "ethanedithiol + NH₂* → C₂H₅S₂* + NH₃", "notation": "A star marks what is bound to the surface.", "method": {"slab": "The slab was cut from a glass that learned NEP potentials quenched from the melt, and that r²SCAN+rVV10 relaxed to zero stress. Its lower part is held, and the cut bonds there are capped with H. The learned PET-MAD-S 1.6 annealed both the glass and the slab's top, and r²SCAN+rVV10 then chose among several forms. For this record DFT relaxed all but the 39 held atoms of the slab's 105 (Si₃₁N₄₆H₂₈), in a periodic cell of 10.73 by 10.87 Å at 87° (1.16 nm²) that is 27.5 Å high.", "dft": "Plane-wave PAW DFT, with a cutoff of 510 eV (around which the plane waves fade out), the Γ point alone, Gaussian smearing of 0.01 eV and a dipole correction. Each gas is one molecule in a box, at the same cutoff. Structures were converged on r²SCAN+rVV10's own forces, nearly always to 0.04 eV/Å, and to 0.1 unless a doubt says otherwise, by our optimiser, in which a learned potential only chooses the next point. Each energy is then a single point with a search for lower electronic states, magnetic ones included. The values in HSE06-D3(BJ), optB88-vdW, rev-vdW-DF2 and ωB97M-V are such single points on r²SCAN+rVV10's structures, and not those methods' own minima or saddles.", "form": "Its form is the product of a first reaction on the clean face: condensation of its S–H with the face's N–H group.", "search": "Molecules were added one at a time, from 405 starts in all, which the potential PET-MAD (PET-MAD-S 1.6, learned from r²SCAN without spin), with D3(BJ) added, relaxed and ranked. In that search each took the lowest site that was left, and the earlier ones kept theirs, though DFT may have preferred other sites at each coverage. The best were also annealed from 450 K with a second learned potential. At each listed coverage DFT took a few steps from the best few of each search, and relaxed the lowest. A lower packing may exist.", "lower_forms": "In r²SCAN+rVV10, the search for a precursor's reactions on this layer found the cell with 4 molecules 0.21 eV lower and the layer with a hole 0.24 eV lower. DFT relaxed each such form, in which molecules or protons have moved. The energies below are the lowest forms', but the structures, their other properties and the run times are the first search's.", "warnings": "The optimiser's points go through the program's interface for dynamics, which can warn of a trajectory's energy whenever the search jumps to an unrelated structure. A real change of electronic state at a given structure shows against its single point, and is then listed as a doubt."}, "known_errors": ["This method's transition states missed our check against measurements: r²SCAN+rVV10 put 18 of 19, mostly of small molecules on silicon and metals, lower against the gas than experiments do, and was off by 0.38 eV on average (76% of their mean size, or 3.7 decades in a rate at 250 °C), and rev-vdW-DF2 by 0.30 eV (59%). A second check judged r²SCAN+rVV10's mean errors by pass marks that we fixed beforehand. Its measurements are mostly of small molecules, and its desorptions mostly of weakly bound ones, near 200 K. The 55 free-energy barriers to desorption from metals were 22% off, mostly too high, which passes, but is no better than guessing one value for all (rev-vdW-DF2 was 30% off, mostly too low, and misses). Without Au and Ag r²SCAN+rVV10's error is 32%, which would miss. The 31 on bare oxides and graphite were 18% off, which passes (rev-vdW-DF2 was 29% off, and misses). The 20 prefactors of desorption were 1.5 decades off, mostly too high, which only just passes, but is no better than guessing one value for all. The 16 free-energy barriers to a first reaction on metals were 26% off, mostly too low, which misses (rev-vdW-DF2 was 26% off, mostly too low, and misses). The 14 free-energy barriers to a layer's decomposition on metals were 51% off, mostly too high, which misses, and is no better than guessing one value for all (rev-vdW-DF2 was 50% off, and misses). The worst was four times too high, in a perfect layer that left its fragments no free site, and 3 more layers gave no value. The 10 chances that a precursor reacts at a collision were 4.2 decades off, too high in 8, which misses, and is no better than guessing one value for all (rev-vdW-DF2 was 4.0 decades off, too high in 8, and misses). About half of those references are our estimates from the dose that saturates a face, whereas the calculation is for its best site. The 12 chances that H₂ or CH₄ reacts at a collision with a metal were 1.6 decades off, too high in 12, which passes (rev-vdW-DF2 was 1.0 decades off, too high in 10, and passes). The 43 full layers' densities were 27% off, which misses. On metals the outcome was right for 42 of 43 molecules that react on heating, and 18 of 27 that leave whole, which misses. Another 5 of its slowest cases hadn't ended. No rate was checked for a precursor of Mo, Ru or Hf, on a native oxide, or for any precursor on a layer.", "Of 30 random early layers that were searched again, twice as hard and from another seed, 28 (nine on conductors) were compared in r²SCAN+rVV10, as the other two had since been given another form. The full layer's count changed in 10 (36%), by one molecule in seven and by two in three, so its density is rough. At the same coverage the mean energy of adding moved by 0.05 eV on average (4% of its mean size), either way. The first molecule's moved by over 0.1 eV in five, and by 0.69 eV (32%) at most.", "This is one patch of 1.2 nm² of one glass, whose sites differ from each other and from other patches'. Its top has tetrahedra that share an edge, which may be unusually reactive.", "Every molecule takes one form, that of the first on the clean face, and counts only if it lies about as close to the face as that. Later reactions, such as further bonds to the face or cross-links, are left out, as are the barriers to adding each molecule. The cell holds a whole number of molecules, so the density comes in steps of 0.86 per nm². A real layer has disorder and gaps that so small a cell can't show.", "Energies are electronic ones, extrapolated to no smearing, with no zero-point, thermal or entropy terms and no spin–orbit coupling. They hold for this slab and coverage, and the slab's size wasn't varied for this case.", "These are calculated steps on ideal slabs, and no forecast of whether or where a film grows, even where the methods agree. A rule that we built on such steps called 22 of 50 published cases of selective deposition rightly (44%), where always saying “no selectivity” gets 25.", "The Si₃N₄ slab isn't in its lowest form. The values here count from the slab as it was prepared, unless they say otherwise."], "coverages": {"about": "An energy of adding is the equation's, for each molecule that was added since the row before, and is negative where that is favourable. Heights are those of each molecule's top atom above the clean face's four highest heavy atoms. The hidden share and the widest opening (a circle's diameter) are of the molecules' van der Waals spheres, seen from straight above. The spacing is the mean distance to the nearest molecule's foot. Charges are Bader's, for each molecule's largest fragment. All but the energies are r²SCAN+rVV10's.", "in_order": [{"molecules": 0, "per_nm2": 0.0, "protons_on_the_face": {"N–H": 15}, "dipole_e_Å": 0.48, "levels_from_the_vacuum_eV": {"highest_filled": -4.53, "lowest_empty": -0.76}}, {"molecules": 1, "per_nm2": 0.9, "energy_of_adding_eV": {"r²SCAN+rVV10": -0.49, "rev-vdW-DF2": -0.49, "optB88-vdW": -0.57, "HSE06-D3(BJ)": -0.73, "ωB97M-V": -0.49}, "bonds_to_the_face": {"S–Si": {"for_each_molecule": 1.0, "mean_Å": 2.19}}, "heights_Å": [2.2], "spacing_Å": 10.7, "hidden_share": 0.25, "widest_opening_Å": 8.7, "charge_e": -0.73, "protons_on_the_face": {"N–H": 13}, "dipole_e_Å": 0.22, "levels_from_the_vacuum_eV": {"highest_filled": -4.92, "lowest_empty": -0.95}}, {"molecules": 2, "per_nm2": 1.7, "bonds_to_the_face": {"S–Si": {"for_each_molecule": 1.0, "mean_Å": 2.17}}, "heights_Å": [2.2, 3.0], "spacing_Å": 3.6, "hidden_share": 0.5, "widest_opening_Å": 5.1, "charge_e": -0.73, "protons_on_the_face": {"N–H": 11}, "dipole_e_Å": -0.06, "levels_from_the_vacuum_eV": {"highest_filled": -5.33, "lowest_empty": -1.32}}, {"molecules": 3, "per_nm2": 2.6, "bonds_to_the_face": {"S–Si": {"for_each_molecule": 1.0, "mean_Å": 2.16}}, "heights_Å": [2.8, 2.9, 3.0], "spacing_Å": 4.2, "hidden_share": 0.74, "widest_opening_Å": 4.6, "charge_e": -0.72, "protons_on_the_face": {"N–H": 9}, "dipole_e_Å": -0.21, "levels_from_the_vacuum_eV": {"highest_filled": -5.62, "lowest_empty": -1.5}}, {"molecules": 4, "per_nm2": 3.4, "is": "the full layer", "energy_of_adding": "In r²SCAN+rVV10 it's +0.06 eV between the first search's packings, and -0.15 between the lowest forms found. What lowered one of the two cells may lower the other too, so it probably lies between those.", "bonds_to_the_face": {"S–Si": {"for_each_molecule": 1.0, "mean_Å": 2.16}}, "heights_Å": [2.4, 3.1, 3.5, 3.9], "spacing_Å": 4.0, "hidden_share": 0.87, "widest_opening_Å": 2.4, "charge_e": -0.71, "protons_on_the_face": {"N–H": 7}, "dipole_e_Å": -0.45, "levels_from_the_vacuum_eV": {"highest_filled": -5.86, "lowest_empty": -2.02}}, {"molecules": 5, "per_nm2": 4.3, "is": "one more than the full layer", "energy_of_adding": "In r²SCAN+rVV10 it's +0.30 eV between the first search's packings, and +0.51 between the lowest forms found. What lowered one of the two cells may lower the other too, so it probably lies between those.", "bonds_to_the_face": {"S–Si": {"for_each_molecule": 1.0, "mean_Å": 2.16}}, "heights_Å": [2.7, 2.7, 3.1, 3.7, 4.3], "spacing_Å": 3.4, "hidden_share": 0.96, "widest_opening_Å": 0.7, "charge_e": -0.7, "protons_on_the_face": {"N–H": 5}, "dipole_e_Å": -0.49, "levels_from_the_vacuum_eV": {"highest_filled": -5.95, "lowest_empty": -2.18}}]}, "full_layer": {"criterion": "By our own criterion the layer is full once further molecules would each gain over 0.6 eV less than the first, on average. That includes 0.1 eV, as its first molecule lies deeper than in the separate calculation on the clean face. The rest is the least limit that we use.", "molecules": 4, "per_nm2": 3.4, "count_by_each_method_among_the_listed_coverages": {"r²SCAN+rVV10": 4, "rev-vdW-DF2": 4, "optB88-vdW": 4, "HSE06-D3(BJ)": 4, "ωB97M-V": 4}}, "values": [{"quantity": "the energy of adding the first molecule", "eV": {"r²SCAN+rVV10": -0.49, "rev-vdW-DF2": -0.49, "optB88-vdW": -0.57, "HSE06-D3(BJ)": -0.73, "ωB97M-V": -0.49}, "agreement": "The slab's 5 methods with dispersion agree on the sign, and span 0.24 eV, or 49% of r²SCAN+rVV10's value."}, {"quantity": "the mean energy of adding a molecule, up to the full layer", "eV": {"r²SCAN+rVV10": -0.34, "rev-vdW-DF2": -0.37, "optB88-vdW": -0.47, "HSE06-D3(BJ)": -0.54, "ωB97M-V": -0.39}, "agreement": "The slab's 5 methods with dispersion agree on the sign, and span 0.20 eV, or 59% of r²SCAN+rVV10's value."}], "structure": {"about": "The full layer as r²SCAN+rVV10 relaxed it, in Å, without the hydrogens on carbon. The vacuum lies along +z.", "cell_in_the_plane": [[10.73, 0.0], [0.59, 10.85]], "molecules": ["S 1.24 5.19 14.29; C 2.95 5.24 14.95; C 2.85 5.27 16.46; S 4.47 5.49 17.27; H 4.67 6.76 16.86", "S 0.83 1.89 15.28; C -0.31 0.50 15.68; C -1.20 0.91 16.83; S -2.25 -0.49 17.37; H -2.71 -0.81 16.15", "S 6.11 2.91 14.37; C 4.77 1.98 15.23; C 5.19 0.58 15.63; S 3.92 -0.30 16.58; H 2.95 -0.17 15.65", "S 6.85 7.56 14.43; C 7.65 6.26 15.45; C 9.05 6.62 15.90; S 9.74 5.34 17.00; H 8.92 5.58 18.03"], "atoms_of_the_face_that_they_are_bonded_to": "Si 6.44 1.74 12.56; Si 1.44 4.26 12.36; Si 7.91 7.51 12.56; Si 1.28 1.41 13.25"}, "notes_on_the_results": {"doubts": ["By r²SCAN+rVV10 this form wouldn't be taken up in 100 s at 100 Pa and then stay for a second, between 100 and 300 °C, so the layer may not form."]}, "run_times": ["search for a layer's packing with the learned potential PET-MAD and D3(BJ), 6 runs (114 to 159 atoms): 2 to 401 s each on 32 vCPUs (Intel Xeon).", "r²SCAN+rVV10 relaxation, with the learned potential PET-MAD choosing the steps, 3 runs (105 to 123 atoms): 20 to 178 s each on 16 vCPUs (AMD EPYC, Intel Xeon).", "r²SCAN+rVV10 single point, with a search for lower electronic states, 8 runs (105 to 135 atoms): 43 to 148 s each on 16 vCPUs (AMD EPYC, Intel Xeon).", "anneals by molecular dynamics, and relaxations with a learned potential, and not DFT, 5 runs (111 to 135 atoms): 79 to 147 s each on one shared H100.", "r²SCAN+rVV10 start of a relaxation, with the learned potential PET-MAD choosing the steps, 25 runs (111 to 135 atoms): 32 to 251 s each on 16 vCPUs (AMD EPYC, Intel Xeon).", "r²SCAN+rVV10 relaxation of a molecule in the DFT code, with the learned potential PET-MAD choosing the steps, 2 runs (4 to 10 atoms): 41 to 46 s each on 8 vCPUs (Intel Xeon).", "r²SCAN+rVV10 single point of a molecule in the DFT code, with a search for lower electronic states, 2 runs (4 to 10 atoms): 30 to 38 s each on 8 vCPUs (Intel Xeon).", "search for a layer's weakest molecule with the learned potential PET-MAD and D3(BJ) (141 atoms): 89 s on 16 vCPUs (Intel Xeon).", "rev-vdW-DF2 single point, with a search for lower electronic states, 7 runs (105 to 135 atoms): 31 to 85 s each on 16 vCPUs (AMD EPYC, Intel Xeon).", "optB88-vdW single point, with a search for lower electronic states, 7 runs (105 to 135 atoms): 30 to 99 s each on 16 vCPUs (AMD EPYC, Intel Xeon).", "HSE06-D3(BJ) single point, with a search for lower electronic states (105 atoms): 11 s on one H200.", "ωB97M-V single point, with a search for lower electronic states (105 atoms): 19 s on one H200.", "HSE06-D3(BJ) single point, with a search for lower electronic states, 6 runs (111 to 135 atoms): 208 to 403 s each on 16 vCPUs (AMD EPYC, Intel Xeon).", "ωB97M-V single point, with a search for lower electronic states, 6 runs (111 to 135 atoms): 585 to 1,212 s each on 16 vCPUs (AMD EPYC, Intel Xeon).", "rev-vdW-DF2 single point of a molecule in the DFT code, with a search for lower electronic states, 2 runs (4 to 10 atoms): 19 to 63 s each on 8 vCPUs (AMD EPYC, Intel Xeon).", "optB88-vdW single point of a molecule in the DFT code, with a search for lower electronic states, 2 runs (4 to 10 atoms): 19 to 63 s each on 8 vCPUs (AMD EPYC, Intel Xeon).", "HSE06-D3(BJ) single point of a molecule in the DFT code, with a search for lower electronic states, 2 runs (4 to 10 atoms): 22 to 35 s each on 8 vCPUs (AMD EPYC, Intel Xeon).", "ωB97M-V single point of a molecule in the DFT code, with a search for lower electronic states, 2 runs (4 to 10 atoms): 42 to 85 s each on 8 vCPUs (AMD EPYC, Intel Xeon)."]}